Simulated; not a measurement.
{"formula": "Sc5Ge0.75Si2.25", "space_group": "P6_3/mcm", "property": "random alloy", "of": {"alloy": "Sc5(Ge1-xSix)3", "x": 0.75}, "method": {"name": "r²SCAN on a special quasirandom cell of 64 atoms, at 0 K and without the entropy of mixing", "program": "The DFT code, and icet 4.0 for the arrangement", "known_error": "We have no test on such alloys, and in our tests on eight alloys of two metals, the mixing energy missed the measured or fitted one by 17 meV per atom on average, and by 48 in Cu–Au."}, "notes": ["Neither end member was found to have moments, and the cell was calculated without spin.", "The formation energy is relative to hcp Sc (ferromagnetic in r²SCAN, unlike the real metal; the moments lower that metal by about 40 meV per Sc atom), diamond Ge and diamond Si."], "values": {"mixing_energy_meV_per_atom": -0.1, "interaction_parameter_eV_per_shared_site": -0.002, "formation_energy_eV_per_atom": -0.837, "density_g_per_cm3": 3.6, "volume_Å3_per_atom": 19.76, "volume_above_vegards_law_percent": 0.0}, "structure": {"cell": {"a": 7.899, "c": 5.851}, "sites": [["Sc", "4d", "1/3", "2/3", 0], ["Sc", "6g", 0.2417, 0, 0.25], [{"Ge": 0.25, "Si": 0.75}, "6g", 0.606, 0, 0.25]], "relaxed_in": "r²SCAN", "starting_structure": "one between the relaxed Sc5Ge3 and Sc5Si3, both begun in the structure of Sc5Ge3, which is a calculated one from the Materials Project"}, "ground_state": {"method": "r²SCAN", "program": "dft", "energy_above_hull_meV_per_atom": 0}, "notes_on_the_results": {"notes": ["The mixing energy takes the end members on the cell's own k-points, and would be 0.0 meV per atom with them on their usual meshes. In our tests on small cells of metals, the k-points left errors of up to 4 meV per atom in the mixing energy.", "The structure is the supercell's average, in Sc5Ge3's symmetry, and the atoms lie up to 0.02 Å from its sites. A learned potential took the relaxation's first steps, and DFT finished it."]}, "run_times": {"this_property": ["r²SCAN single point, 8 runs (16 atoms): from 24 s (6×6×6 k-mesh, light settings) to 61 s (150 k-points, spin-polarised, light settings) on 4 vCPUs, summing to 5.3 min.", "r²SCAN single point, 4 runs: from 6 s (16 atoms, 150 k-points, light settings) to 38 s (32 atoms, 108 k-points, spin-polarised, light settings) on 16 vCPUs, summing to 79 s.", "r²SCAN single point (16 atoms, 150 k-points, spin-polarised, light settings): 3 s on one H100 GPU.", "r²SCAN relaxation (16 atoms, 175 k-points, 5 steps): 30 s on 4 vCPUs (Intel Xeon Platinum 8259CL).", "r²SCAN single point with band energies (16 atoms, 175 k-points, bands at 92 k-points): 54 s on 4 vCPUs (Intel Xeon Platinum 8259CL).", "The learned potential PET-MAD, first guess at the structure, which DFT may not use (16 atoms): 10 s on 4 vCPUs (AMD EPYC).", "r²SCAN single point, 7 runs (16 atoms): from 16 s (150 k-points, light settings) to 76 s (150 k-points, spin-polarised, light settings) on 4 vCPUs (Intel Xeon), summing to 4.3 min.", "r²SCAN single point, 9 runs: from 8 s (16 atoms, 441 k-points) to 4.0 min (64 atoms, 84 k-points) on 16 vCPUs, summing to 9.7 min.", "r²SCAN relaxation, 2 runs: 14 s (16 atoms, 175 k-points, 3 steps) and 6.2 min (64 atoms, 40 k-points, 4 steps) on 16 vCPUs (Intel Xeon).", "r²SCAN single point with band energies (16 atoms, 175 k-points, bands at 92 k-points): 14 s on 16 vCPUs (Intel Xeon).", "The learned potential PET-MAD, relaxations of the shaken end members, with the choice of their supercell (64 atoms): 19 s on 4 vCPUs (AMD EPYC).", "icet and the learned potential PET-MAD, search for a special quasirandom structure, and its relaxation to start DFT from (64 atoms): 16 s on 4 vCPUs (AMD EPYC).", "Together these used 5.5 vCPU-hours and 3 s of an H100.", "Its runs, timed or not, include those on its pure end members."]}}